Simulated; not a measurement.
{"fragment": "Ti(N(CH3)2)(NH2)", "formula": "TiC2H8N2", "face": "TiN(100)", "about": "Part of a network of reactions for the thermal atomic layer deposition of TiN on itself. The slab was cut from the crystal at rev-vdW-DF2's lattice (a = 4.230 Å), and is 6.4 Å thick, with its lowest 50% of atoms held and N and Ti outermost. In rev-vdW-DF2 it had the lowest surface energy of 6 endings with the film's own formula, of 6 low-index faces that aren't polar, each in its smallest cell. In rev-vdW-DF2's tests of this slab with Cl, CO and an adatom, a finer k-mesh than the energies' moved an energy of adsorption by up to 0.03 eV (1.4%), a wider cell (where the site was the same) by 0.010 eV (0.5%), and more held layers by 0.12 eV (6.2%), where the percentages are of those energies' mean size. Its low work function can bring the program's warning of density in the vacuum, but 7.5 Å more vacuum moved the energies of NH₃, NH₂ and Br by under 0.001 eV (0.1% of their binding). Vibrations are taken on a rigid slab, so by the reduced mass the stretch of a bond to one of its N, other than H's, can be a quarter or more too low.", "method": "Plane-wave PAW DFT. rev-vdW-DF2 made the structures and vibrations, from starts that learned potentials proposed, and r²SCAN+rVV10, optB88-vdW and RPBE are single points on those structures. optB88-vdW is close kin to rev-vdW-DF2, so their agreement shows little, and RPBE has no dispersion, so it binds large fragments too weakly. A star marks what is adsorbed. Each fragment is alone in its cell on a clean face, where a film that grows is crowded and rough. Energies are electronic, with no zero-point energy unless they say so. The slab is Ti48N48, with its lowest 48 atoms held, in a cell of 1.07 nm² by 22.5 Å, with a dipole correction. Its k-mesh is 2×2 shifted for structures and 3×3 for energies, which are extrapolated from a Gaussian smearing of 0.2 eV. Each energy had a search for lower electronic states. rev-vdW-DF2's also tested for a magnet, and the other methods have spin only where it found one. Free molecules and solids were relaxed in rev-vdW-DF2 too, in cells and meshes of their own, and each method has one cutoff for them and the slab. Atoms count as bonded within 1.22 times the sum of their covalent radii plus 0.1 Å, and hollows of different stacking aren't told apart. Wavenumbers are with the slab held still, so by the reduced mass the stretch of a bond to one of its atoms is too low, by up to about half where that atom is much the lighter.", "search": "The learned potential PET-MAD relaxed 112 starts, which were made by docking it at random sites. It then tried 96 changes to the lowest. Another learned potential relaxed 144 more starts. DFT relaxed 2 of the proposed structures.", "known_errors": ["Against 9 binding energies of H, O and small molecules on Ru, Rh and Ir, derived from measurements, the mean absolute error was 0.33 eV (29% of the mean size) in rev-vdW-DF2, 0.49 (43%) in r²SCAN+rVV10, 0.33 (29%) in optB88-vdW and 0.29 (25%) in RPBE. In rev-vdW-DF2, all of them were too strong. RPBE's error is mostly that of NH₃ and two alkanes, which it binds too weakly or not at all. In rev-vdW-DF2, 7 differences between them of over 0.2 eV (0.61 on average) were 25% off, and 100% had the right sign. So rev-vdW-DF2 missed our pass mark (0.2 eV and 25%, with differences under 50% off and 85% right in sign). Trends between faces are barely tested. No measured case had a halogen, a precursor or a large ligand, or was on Mo or a compound.", "In all 26 whole reactions that were checked against tabulated enthalpies (of metal halides, carbonyls and RuO₄), all four methods put the way from the gaseous precursor to the film too far uphill, by a mean 1.6 to 1.9 eV a molecule (47% to 57% of the mean size). Their spread doesn't show this error, and how it's shared among the steps is unknown.", "A random 75 early fragments were searched again, about three times as hard and from another seed. In rev-vdW-DF2 that found a state over 0.1 eV lower (3% of a mean formation energy) in 6 of them, by at most 0.8 eV. The larger ones among them had had about 50 to 65 starts on PET-MAD, where later ones have 112."], "formation_energy_eV": {"reaction": "Ti(solid) + 2 CH4(g) + 2 NH3(g) → Ti(N(CH3)2)(NH2)* + 3 H2(g)", "rev-vdW-DF2": -0.07, "r²SCAN+rVV10": -0.12, "optB88-vdW": -0.35, "RPBE": 1.74, "range": "2.09 eV, 367% of their mean size (0.28 eV without RPBE)", "signs": "differ, but only by RPBE's"}, "in_rev-vdW-DF2": {"bonded": "Ti to 1 N and 4 Ti; N to 1 Ti (×2)", "bonds_to_the_slab_Å": {"Ti1–N(s)": [1.88], "Ti1–Ti(s)": [2.87, 2.93, 2.94, 2.94], "N6–Ti(s)": [2.33], "N11–Ti(s)": [2.26]}, "own_bonds_Å": {"Ti1–N6": 2.07, "C2–N6": 1.47, "N6–C7": 1.47, "Ti1–N11": 2.04}, "bader_charge_e": -0.05, "bader_charges_e": {"Ti1": 1.24, "C2": 0.31, "N6": -1.19, "C7": 0.31, "N11": -1.3}, "work_function_eV": {"clean": 3.17, "with_it": 2.94}, "d_band_centre_of_the_bonded_atoms_when_clean_eV": 0.79, "largest_move_of_a_slab_atom_Å": 0.16, "wavenumbers_cm-1": "86 88 111 112 129 177 233 233 267 270 282 364 384 411 499 541 572 602 906 1024 1060 1102 1111 1204 1368 1392 1412 1425 1438 1451 1452 2810 2813 2885 2888 3004 3009 3344 3430", "poses_and_their_eV_above_it_on_the_structures_mesh": [["Ti to 1 N and 4 Ti; N to 1 Ti (×2)", 0.0], ["Ti to 1 N and 4 Ti; N to 1 Ti (×2)", 0.49]], "structure_Å": "Ti1 0.00 0.00 1.85; C2 2.81 -0.65 2.89; H3 2.51 -1.64 2.52; H4 2.72 -0.64 4.00; H5 3.88 -0.49 2.65; N6 1.98 0.40 2.29; C7 2.35 1.68 2.89; H8 3.41 1.94 2.65; H9 1.70 2.49 2.51; H10 2.27 1.65 3.99; N11 -1.96 -0.39 2.22; H12 -2.24 -1.29 2.63; H13 -2.56 0.34 2.63; Ti(s) -0.48 2.15 -0.09; Ti(s) 2.12 0.42 -0.04; Ti(s) -2.21 -0.44 -0.02; Ti(s) 0.38 -2.17 -0.09; N(s) -0.03 -0.01 -0.02"}, "run_times": ["a search for a fragment's poses with the learned potential PET-MAD (109 atoms): 1,007 s on 16 vCPUs (Intel Xeon).", "relaxations with a learned potential, and not DFT (109 atoms): 25 s on one shared H100.", "rev-vdW-DF2 relaxation of a slab, 3 runs (96 to 109 atoms): 72 to 361 s each on 16 vCPUs (AMD EPYC, Intel Xeon).", "rev-vdW-DF2 single point on a slab, with a search for lower electronic states, 3 runs (96 to 109 atoms): 50 to 317 s each on 16 vCPUs (AMD EPYC, Intel Xeon).", "r²SCAN+rVV10 single point on a slab, with a search for lower electronic states, 2 runs (96 to 109 atoms): 131 to 436 s each on 16 vCPUs (AMD EPYC, Intel Xeon).", "optB88-vdW single point on a slab, with a search for lower electronic states, 2 runs (96 to 109 atoms): 55 to 105 s each on 16 vCPUs (AMD EPYC, Intel Xeon).", "RPBE single point on a slab, with a search for lower electronic states, 2 runs (96 to 109 atoms): 47 to 82 s each on 16 vCPUs (AMD EPYC, Intel Xeon).", "rev-vdW-DF2 force constants of an adsorbate by finite differences in the DFT code, 3 runs (109 atoms): 313 to 874 s each on 16 vCPUs (AMD EPYC, Intel Xeon)."]}